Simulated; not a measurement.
{"film": "amorphous In–Ga–Zn oxide (In:Ga:Zn = 1:3:2)", "defect": "one added H", "method": "Plane-wave PAW DFT in VASP 6.6.1, with the potentials In_d, Ga_d_GW, Zn, O and H, at 450 eV, in a periodic amorphous cell of about 72 metal atoms, made self-consistent at the one k-point (¼, ¼, ¼). Each run begins with a rough one in PBEsol, which in a charged cell gives a BRMIX warning, as it starts from neutral atoms. Every run is a single point at a structure that r²SCAN relaxed in our DFT code, in a cell that a learned potential had quenched. A defect's structure is a minimum from a search about one site. It needn't be the lowest there, nor its charge the stable one. The cell has one defect for about 100 O, and a uniform background cancels any charge. Its O are matched to the perfect film's by the least movement, which also names any vacant site, and a distance from the defect is from the nearest of that site and its H. r²SCAN and LAK are meta-GGAs, and HSE06 is a screened hybrid. A quadrupole coupling, as NMR sees it, is C_Q = eQV_zz/h, where V_zz is the largest principal value in size of the electric field gradient at the nucleus, with the atoms at rest and no spin. η is that tensor's asymmetry, from 0 to 1, and near 1 the sign of C_Q means little. Q is 2.85783 for ²H, −25.58 for ¹⁷O, 772 for ¹¹⁵In, 107 for ⁷¹Ga and 122 for ⁶⁷Zn, in mb (Pyykkö, Mol. Phys. 116, 1328, 2018), the last good to 8%. The cores are frozen, so their polarisation is left out. The atoms described are any H, any hydroxyl's O, the nearest metal to any H on metal and, where electrons are trapped, the nearby metal or pair of metals whose spheres gain most s electrons in r²SCAN. Beside an H, those must also match the metals that hold the electrons in our DFT code. If that leaves no O or no metal, the most changed one is added, which is that within 4 Å whose 1s level the defect moves most, up or down. In, Ga and Zn count as bonded to O within 2.65, 2.35 and 2.5 Å, and to H within 2.45, 2.2 and 2.25, and H to O within 1.3.", "film's_making": "The film is modelled by 8 cubic, periodic and stoichiometric cells of 168 atoms, with no surface and no hydrogen of their own. A learned potential cooled each from a melt, at 10 K/ps from 1,900 to 700 K, at no pressure. r²SCAN relaxed the cells to zero pressure, though a cube keeps a shear stress of about 1 GPa, and aged them: it put a vacancy (neutral, and +2) or a proton at each O, or a hydride beside each metal atom, relaxed, undid that and relaxed again, and kept any form that was over 0.04 eV lower with no O–O or metal–metal bond. A wider search can still find lower ones. A sputtered or ALD film isn't made so, and its structure may differ.", "known_errors": "Against PySCF's r²SCAN with all electrons in 11 small molecules, the gradients at In, Ga and Zn were on average 10 to 12% too small with the usual potentials, and 2 to 4% with semicore ones, which free the next s and p shells. With either they were about 4% too small at O, and 3% too large at H. In four cells of amorphous InGaZnO₄, semicore potentials raised In's by 10%, Ga's by 9% and Zn's by 4%. No value here is corrected for that. In five defects' cells with the usual potentials, a cutoff of 600 eV or four k-points moved an element's in r²SCAN by under 1% on average. No larger cell was tried, and no second code has repeated a film.", "lab_check": "Against seven measured couplings of Zn, Ga and O in crystalline oxides and hydroxides, r²SCAN's median miss was 20%, which misses our bar of 15%, LAK's 20% and HSE06's 18%. r²SCAN's were 20 to 26% too small at three Ga, 43% at the one Zn, and up to 17% too large at three O. With semicore potentials, which we tried afterwards, its median miss was 18%. We found none at In or H, or in a film.", "series": "Quadrupole couplings: added H atoms in amorphous In–Ga–Zn oxide (In:Ga:Zn = 1:3:2)", "cell": {"name": "cell 2, site 167", "atoms_with_no_defect": "In12 Ga36 Zn24 O96", "side_Å": 12.81, "film's_density_g/cm³": 5.48}, "charge": "−1", "hydrogen_is": "a hydroxyl", "atoms_within_4_Å_of_the_defect_or_described_below,_by_their_numbers_in_this_cell,_xyz_in_Å": "H 168: 0.00 0.00 0.00; O 96: 0.12 0.01 -1.01; O 165: -0.09 0.02 1.61; Ga 28: 1.92 0.72 -1.30; Zn 52: -1.63 1.23 1.43; Zn 71: 0.13 -1.84 -1.74; O 128: 1.78 1.84 0.26; Zn 64: -1.56 0.71 -2.13; Ga 24: 0.13 -1.76 2.09; Zn 67: 1.51 1.00 2.05; O 73: 1.65 -2.09 1.07; O 137: -2.96 -0.02 0.67; O 167: -1.76 2.40 -1.44; O 157: -1.35 -2.65 1.53; In 4: 0.01 3.40 -0.54; O 132: -1.11 3.06 1.21; O 121: 1.70 -1.36 -2.73; O 86: -2.52 -0.98 -2.28; O 82: 3.44 -0.24 -1.00; Ga 13: -2.92 -1.76 1.31; O 114: -0.12 -3.61 -1.00; O 158: 2.01 1.60 -2.93; Ga 21: 1.79 3.38 -2.50", "about_this_form": ["A wider search in r²SCAN has since found a lower form at this site and charge.", "Its H is bonded as at charge +1, and metals nearby trap the two further electrons. Except in Ga-rich films with no In, such forms nearly always lie over their site's form at +1 in HSE06, even with the Fermi level at the conduction edge.", "The film doesn't go back once this defect is undone, so its changes include a lasting rearrangement."], "nuclei": [{"nucleus": "²H of atom 168", "is": "a hydroxyl's H", "neighbours_(and_how_many_O_each_metal_has)": "nearest O at 1.017 and 1.61 Å; its O has Ga at 1.96 Å (4 O), Zn at 1.99 Å (4 O), Zn at 2.14 Å (4 O)", "C_Q_MHz": {"r²SCAN": 0.156, "LAK": 0.152, "HSE06": 0.155}, "η": {"r²SCAN": 0.04, "LAK": 0.04, "HSE06": 0.04}}, {"nucleus": "¹⁷O of atom 96", "is": "a hydroxyl's O", "neighbours_(and_how_many_O_each_metal_has)": "Ga at 1.96 Å (4 O), Zn at 1.99 Å (4 O), Zn at 2.14 Å (4 O); H at 1.017 Å", "from_the_defect_Å": 1.02, "in_the_perfect_film": "Ga at 1.85 Å (4 O), Zn at 1.92 Å (4 O), Zn at 1.93 Å (4 O)", "moved_from_there_Å": 0.14, "in_the_perfect_film_in_r²SCAN": {"C_Q_MHz": 4.13, "η": 0.86}, "C_Q_MHz": {"r²SCAN": 3.45, "LAK": -3.64, "HSE06": 3.53}, "η": {"r²SCAN": 0.95, "LAK": 0.93, "HSE06": 0.94}}, {"nucleus": "¹¹⁵In of atom 4", "is": "a metal with a share of the trapped electrons", "neighbours": "O at 2.10, 2.22, 2.30 and 2.49 Å; nearest metal Ga at 2.65 Å", "from_the_defect_Å": 3.44, "in_the_perfect_film": "O at 2.08, 2.13, 2.16, 2.22 and 2.24 Å; nearest metal Zn at 3.27 Å", "moved_from_there_Å": 0.11, "s_electrons_gained_in_r²SCAN": 0.15, "in_the_perfect_film_in_r²SCAN": {"C_Q_MHz": 331, "η": 0.45}, "C_Q_MHz": {"r²SCAN": -468, "LAK": -479, "HSE06": -499}, "η": {"r²SCAN": 0.92, "LAK": 0.88, "HSE06": 0.9}}, {"nucleus": "⁷¹Ga of atom 21", "is": "a metal with a share of the trapped electrons", "neighbours": "O at 1.84, 1.88 and 1.92 Å; nearest metal In at 2.65 Å", "from_the_defect_Å": 4.57, "in_the_perfect_film": "O at 1.83, 1.84, 1.85 and 1.89 Å; nearest metal In at 3.07 Å", "moved_from_there_Å": 0.81, "s_electrons_gained_in_r²SCAN": 0.1, "in_the_perfect_film_in_r²SCAN": {"C_Q_MHz": 15.5, "η": 0.88}, "C_Q_MHz": {"r²SCAN": 12.1, "LAK": 12.6, "HSE06": 12.4}, "η": {"r²SCAN": 0.95, "LAK": 0.95, "HSE06": 0.98}}], "other_atoms_within_4_Å": {"columns": "the atom (and its neighbours), its distance from the defect in Å, C_Q in MHz in the perfect film in r²SCAN, the same here in r²SCAN, LAK and HSE06, and η here in r²SCAN", "rows": ["O 165 (GaZn2) 1.61 3.83 3.13 2.93 3.26 0.61", "Ga 28 (4 O) 2.43 23.2 20.3 20.4 20.9 0.38", "Zn 52 (4 O) 2.50 15.7 -18.2 -18.5 -19.1 0.60", "Zn 71 (4 O) 2.54 27.5 23.6 24.0 24.1 0.89", "O 128 (In2GaZn) 2.57 -3.17 -4.17 -4.00 -4.32 0.51", "Zn 64 (4 O) 2.73 21.8 -33.3 -33.6 -34.9 0.32", "Ga 24 (4 O) 2.74 -6.7 -10.8 -10.7 -11.3 0.97", "Zn 67 (4 O) 2.74 15.8 8.4 8.4 8.6 0.90", "O 73 (Ga2Zn) 2.87 4.71 4.77 4.47 4.95 0.58", "O 137 (Ga2Zn) 3.03 5.08 5.01 4.74 5.15 0.40", "O 167 (InGaZn) 3.31 5.28 4.85 4.47 5.06 0.29", "O 157 (Ga2Zn) 3.35 5.35 5.29 4.92 5.47 0.58", "O 132 (In2Zn, was In2Zn2) 3.47 2.64 4.04 3.76 4.21 0.38", "O 121 (InGaZn) 3.49 2.84 2.87 2.63 3.05 0.64", "O 86 (Ga2Zn) 3.54 4.92 4.60 4.32 4.76 0.52", "O 82 (Ga2Zn) 3.58 5.12 5.01 4.61 5.22 0.45", "Ga 13 (4 O) 3.65 12.6 12.9 12.9 13.3 0.74", "O 114 (Zn4) 3.75 -1.98 2.35 2.23 2.42 0.81", "O 158 (InGa2) 3.90 6.08 5.82 5.39 6.08 0.43"]}, "run_times": ["r²SCAN ground state, with core levels and field gradients, in VASP, 2 runs (168 to 169 atoms): 526 to 660 s each on 16 vCPUs (AMD EPYC).", "LAK ground state, with core levels and field gradients, in VASP (169 atoms): 948 s on 16 vCPUs (Intel Xeon).", "HSE06 ground state, with core levels and field gradients, in VASP (169 atoms): 3,976 s on 16 vCPUs (AMD EPYC)."]}